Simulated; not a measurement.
{"material": "amorphous Co₈₄Y₁₆", "nominal_atomic_percent": {"Co": 84.0, "Y": 16.0}, "how_its_cells_were_made": "The learned potential PET-OMat-S 1.0 cooled 4 melts of about 100 atoms (starting temperature 1800 to 1900 K) at 14 to 15 K/ps, with its pressure corrected to DFT's, to 45% of their starting temperature, and then to 300 K in a few ps. VASP, in r²SCAN at one k-point, with collinear spin from a ferromagnetic start, then relaxed each glass's atoms and volume at 0 K. So fast a quench leaves more disorder than a real glass has, and the composition may really crystallise or unmix.", "cell": "Number 4 of 4. One cell's values scatter about the glass's.", "atoms_in_the_cell": {"Co": 84, "Y": 16}, "structure": {"method": "A learned potential's quench, relaxed in r²SCAN by VASP.", "cubic_cell_side_angstrom": 11.133, "positions_angstrom": {"Co": [[1.93, 8.15, 0.34], [1.36, 1.71, 4.29], [2.87, 2.3, 2.44], [0.59, 9.05, 5.45], [5.98, 8.04, 10.12], [9.31, 10.26, 9.42], [1.56, 5.61, 0.65], [0.46, 3.43, 2.82], [9.78, 0.91, 7.96], [8.92, 2.16, 5.67], [6.1, 4.27, 7.81], [6.45, 5.54, 9.98], [4.85, 7.77, 3.35], [3.86, 9.07, 10.61], [0.5, 10.31, 7.6], [7.95, 4.53, 6.3], [1.91, 10.97, 5.47], [4.69, 8.1, 5.78], [5.05, 10.16, 3.47], [2.71, 0.02, 7.73], [2.16, 4.31, 9.83], [0.89, 1.66, 6.95], [3.98, 1.11, 4.07], [2.76, 3.56, 4.75], [4.25, 10.65, 5.8], [2.99, 2.21, 8.73], [6.86, 3.16, 9.78], [1.26, 3.35, 0.7], [10.26, 5.13, 1.22], [8.47, 4.36, 11.09], [9.16, 2.42, 9.93], [3.51, 0.08, 9.84], [7.98, 2.56, 7.77], [3.73, 3.83, 0.8], [10.31, 3.26, 7.96], [6.27, 9.77, 6.45], [2.35, 10.92, 3.0], [6.07, 4.05, 0.75], [0.06, 9.29, 10.35], [9.52, 6.14, 6.94], [4.54, 3.86, 9.69], [0.06, 10.74, 3.66], [10.51, 0.45, 5.69], [3.16, 1.85, 6.27], [2.03, 9.21, 9.12], [7.45, 9.11, 2.52], [8.51, 4.71, 8.68], [4.65, 9.36, 8.22], [3.26, 9.08, 1.97], [0.87, 1.18, 1.78], [7.53, 2.24, 0.85], [2.08, 10.64, 0.45], [2.46, 4.64, 2.64], [5.11, 5.77, 6.01], [5.48, 2.14, 2.33], [5.63, 10.52, 10.44], [9.62, 6.9, 2.94], [10.21, 1.76, 3.62], [7.63, 9.45, 11.07], [7.1, 9.72, 8.7], [10.83, 4.4, 10.14], [7.57, 0.73, 9.99], [10.12, 2.82, 0.95], [9.65, 9.08, 3.57], [5.51, 9.08, 1.27], [2.64, 6.94, 2.66], [3.94, 3.96, 6.98], [4.16, 0.2, 1.38], [9.38, 8.72, 1.2], [11.11, 7.28, 1.12], [5.29, 1.78, 10.98], [1.12, 6.81, 9.8], [1.69, 3.76, 7.52], [0.44, 9.67, 1.6], [0.84, 8.2, 3.3], [0.44, 5.76, 3.12], [7.79, 0.29, 7.06], [0.27, 5.46, 8.13], [10.49, 7.05, 5.09], [0.61, 7.77, 7.64], [2.63, 8.97, 6.8], [2.9, 9.0, 4.38], [2.92, 1.85, 0.04], [6.55, 0.12, 1.39]], "Y": [[8.38, 3.81, 3.06], [4.95, 4.88, 3.37], [9.41, 0.22, 1.13], [7.41, 6.66, 1.25], [9.45, 7.14, 9.8], [5.42, 1.15, 8.16], [5.98, 2.59, 5.4], [2.28, 6.37, 5.34], [4.21, 6.47, 0.5], [10.89, 4.08, 5.41], [0.6, 1.2, 9.81], [6.78, 7.05, 7.7], [7.42, 7.15, 4.65], [9.28, 9.15, 6.73], [3.55, 6.56, 8.41], [7.72, 0.08, 4.16]]}}, "density": {"method": "The volume that VASP's r²SCAN gave after the learned potential's quench.", "known_error": "Against 31 measured amorphous metals it was 3% high on average, and its root-mean-square error in a change was 9%.", "g_per_cm3": 7.67}}